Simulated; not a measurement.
{"formula": "SrSeO4", "space_group": "P2_1/c", "property": "pair of antisites", "of": {"defect": "O and Se on each other's sites", "ends_as": "another defect, in which an exchanged atom lies far from the site that it was given", "charge": 0}, "method": {"name": "r²SCAN supercell, relaxed in a fixed cell", "program": "dft", "known_error": "It wasn't checked against measurement; in our tests larger cells changed it by up to 0.52 eV, and may change it by more where the two atoms aren't neighbours or leave their sites."}, "notes": ["Two nearby atoms of unlike elements, from among O and Se, were exchanged in a supercell of 72 atoms that repeats every 10.1 Å, and all atoms were relaxed in the fixed cell.", "Only the neutral defect was calculated, though in a crystal with a gap a charged one may cost less.", "An element's sites are numbered in the order in which the structure lists them.", "The remaining notes are on the crystal's structure and ground state.", "The gap in r²SCAN is typically 20 to 30% too narrow, by our tests."], "values": {"energy_to_exchange_two_nearby_atoms_eV": 6.45}, "structure": {"cell": {"a": 6.871, "b": 7.355, "c": 8.665, "beta": 127.03}, "sites": [["Sr", "4e", 0.1787, 0.1567, 0.2795], ["Se", "4e", 0.3085, 0.665, 0.1935], ["O", "4e", 0.1165, 0.6621, 0.6148], ["O", "4e", 0.1913, 0.5047, 0.2469], ["O", "4e", 0.3287, 0.6099, 0.0194], ["O", "4e", 0.4108, 0.2152, 0.1241]], "relaxed_in": "r²SCAN", "starting_structure": "a measured one from the Crystallography Open Database"}, "ground_state": {"method": "r²SCAN", "program": "dft", "energy_above_hull_meV_per_atom": 0, "magnetic_order": "none"}, "notes_on_the_results": {"notes": ["The cheapest pair that stays exchanged is O4–Se (1.64 Å), whose exchange takes 6.45 eV.", "The exchanged Se ends 1.4 Å from the site that it was given, so the energy is that of what the swap turns into, and not of a plain pair of antisites. The distances that shorten by 0.4 Å or more, to under 3.6 Å, are 1 O–Se from 2.73 to 1.70 Å, 1 Se–Sr from 4.76 to 3.40 Å, 1 O–Sr from 3.63 to 3.09 Å, 1 O–Sr from 3.93 to 3.38 Å, 1 O–Se from 3.10 to 2.48 Å, 1 Se–Se from 4.21 to 3.56 Å and 12 more, which may include new bonds. In all, 2 O and 1 Se move by 0.6 to 1.4 Å.", "The crystal's gap in r²SCAN is 4.67 eV, and the swap leaves 2.0 electrons in it, about 0.5 eV above the valence band, and 2.0 electrons in it, about 1.6 eV above the valence band, and 2.0 electrons in it, about 2.3 eV above the valence band. Its empty levels lie down to about 0.2 eV under the conduction band, and further filled levels lie up to about 0.2 eV above the valence band.", "One Sr lies 6.8 Å away, about as far as the supercell reaches, yet its bond to one O, which is 4.6 Å from the defect, goes from 2.99 to 2.80 Å. So the distortion may be that of the defect and its copies together, and a lone one's may differ. A learned potential (PET-OMat) gave DFT its first guesses. It also pushed the atoms around this pair to look for other minima, and the lowest that it reached in that way led DFT to the form that counts. Also relaxed: O2–Se (1.64 Å) from a pushed guess, 0.22 eV higher; O3–Se (1.65 Å), 3.78 eV higher. O3–Se (3.20 Å) doesn't count, since on relaxing one of the two atoms goes back to its own site. But the exchange of O3–Se (3.20 Å) then leaves another defect, with an atom of Se 1.4 Å from the nearest Se site. That takes only about 5.6 eV, on the relaxation's k-points and with no further check, so the crystal may disorder more easily than its swap suggests. A further pair was relaxed only with that potential, which can't rule out O1–Se (1.66 Å)."]}, "run_times": {"this_property": ["The learned potential PET-OMat, relaxations of a supercell with an antisite pair, 2 runs (72 atoms): 89 s (1 defect position) and 2.4 min (4 defect positions) on 16 vCPUs.", "r²SCAN relaxation in a fixed cell, 5 runs (72 atoms, 8 k-points): from 35 s (6 steps) to 2.5 min (32 steps) on 16 vCPUs (AMD EPYC), summing to 5.7 min.", "r²SCAN single point, 9 runs (72 atoms): from 32 s to 42 s (both of those: 8 k-points, spin-polarised) on 16 vCPUs (AMD EPYC), summing to 5.7 min.", "r²SCAN single point, 2 runs (24 atoms): 14 s (24 k-points) and 19 s (54 k-points) on 4 vCPUs (AMD EPYC).", "Together these used 4.1 vCPU-hours.", "Its runs, timed or not, include those on the perfect crystal."]}}